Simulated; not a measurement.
{"formula": "Ca(O2)Br", "space_group": "C2/m", "property": "spin–orbit splittings at the band edges", "method": {"name": "r²SCAN with spin–orbit coupling", "program": "dft", "known_error": "In our tests on 11 semiconductors with no atom heavier than tellurium, r²SCAN's split-off energies were typically 5% under the measured ones (in Carrier and Wei, arXiv:cond-mat/0403409), while its gaps are usually too narrow, and its spin splittings have had only one test against measurement (Sakano et al., arXiv:1205.3005)."}, "notes": ["The bands, and so the gap, were made self-consistent with spin–orbit coupling, with no atom moved.", "The crystal has an inversion, which with time reversal keeps every level twofold, so no band's spins are split.", "Coordinates of k are in the reciprocal axes of the conventional cell."], "structure": {"cell": {"a": 12.698, "b": 5.795, "c": 4.293, "beta": 91.96}, "sites": [["Ca", "4i", 0.135, 0, 0.2569], ["Br", "4i", 0.3065, 0, 0.768], ["O", "8j", 0.0447, 0.1158, 0.7194]], "relaxed_in": "r²SCAN", "starting_structure": "a calculated one from the Open Quantum Materials Database"}, "values": {"r²SCAN_gap_without_the_coupling_eV": 0.66, "r²SCAN_gap_with_the_coupling_eV": 0.66, "valence_top_at": "zone-boundary point k = (0.5, 0.5, −0.5)", "conduction_bottom_at": "zone-boundary point k = (0, 0, 0.5)", "valence_spin_splitting_meV": 0, "valence_spin_splitting_coefficient_α_eV_Å": 0, "conduction_spin_splitting_meV": 0, "conduction_spin_splitting_coefficient_α_eV_Å": 0}, "ground_state": {"method": "r²SCAN", "program": "dft", "energy_above_hull_meV_per_atom": 80, "magnetic_order": "none"}, "notes_on_the_results": {"notes": ["Without the coupling, neither edge is a threefold level that lies clear of the other bands, so no split-off energy is given.", "The remaining notes are on the crystal's structure and ground state.", "At its size, the gap in r²SCAN is typically 20 to 40% too narrow, by our tests, and can be under half the real one."]}, "run_times": {"this_property": ["r²SCAN+SOC single point with band energies (8 atoms, 120 k-points, with a search for the band edges over many further k-points): 13 s on 16 vCPUs (Intel Xeon)."]}}